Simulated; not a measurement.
{"formula": "LiAcAgGe2", "space_group": "I-4m2", "property": "orbital make-up of the electronic states", "method": {"name": "r²SCAN, with Löwdin's projections of the states", "program": "our DFT code", "known_error": "In our tests on 61 crystals, our DFT code and VASP agreed within 0.05 eV on a centre and 1 point on a share nine times in ten, but another choice of orbitals often changes a share by 10 to 60% of itself, and typically moves a centre by 0.1 eV, or by 0.3 for an early metal's d and 0.7 for a metal's p."}, "notes": ["Our DFT code projects the states on free atoms' orbitals, made orthogonal by Löwdin's method, and our own script averages over energy, so counts and shares are approximate.", "A shell's centre is the mean energy of the middle 80% of its filled states, over all its element's atoms, and its marks are the means around their 10% and 90% points. Its count includes its share of the bonds, so a formally empty shell has one too.", "Energies are from the Fermi level, and states are counted down to −12 eV, or −17 for Ac 6d, Ge 4s and Ge 4p. A shell may have gaps between its marks, so its centre is a mean and needn't be a level. Weight in a distant band can pull a mark far out, and the centre too.", "Densities of states are of both spins, and are converged to about 5%, except beside narrow peaks and in dips. Those at the Fermi level are averaged over about 0.1 eV, so beside a steep edge they take in its tail.", "The rest of the states lies in shells that aren't named, such as most elements' outer s, or in no orbital, as between the atoms. Most metals' empty p shells aren't projected on, so their neighbours' counts and shares take in part of that weight.", "The d shell of Ac is wide enough to take in part of the neighbours' states, so its weight in the filled states and at the Fermi level can be too high.", "The f shell of Ac is empty in the free atom, so its count is mixed in from other states, and its weight in the filled states and at the Fermi level depends much on the projection.", "The values leave out spin–orbit coupling."], "structure": {"cell": {"a": 4.428, "c": 11.019}, "sites": [["Li", "2a", 0, 0, 0], ["Ac", "2c", 0, 0.5, 0.25], ["Ag", "2b", 0, 0, 0.5], ["Ge", "4f", 0, 0.5, 0.6361]], "relaxed_in": "r²SCAN", "starting_structure": "a calculated one from the Alexandria database"}, "values": {"filled_shells": {"Ac 6d": {"electrons_per_atom": 2.2, "centre_eV": -2.72, "lower_mark_eV": -8.7, "upper_mark_eV": -0.5}, "Ac 5f": {"electrons_per_atom": 0.4, "centre_eV": -3.21, "lower_mark_eV": -8.4, "upper_mark_eV": -0.5}, "Ag 4d": {"electrons_per_atom": 9.7, "centre_eV": -5.17, "lower_mark_eV": -5.6, "upper_mark_eV": -4.2}, "Ge 4s": {"electrons_per_atom": 1.4, "centre_eV": -8.44, "lower_mark_eV": -9.9, "upper_mark_eV": -4.0}, "Ge 4p": {"electrons_per_atom": 3.1, "centre_eV": -2.39, "lower_mark_eV": -6.3, "upper_mark_eV": -0.7}}, "states_at_the_fermi_level_per_eV_per_atom": 0.26, "mean_states_per_eV_per_atom_in_ranges_from_the_fermi_level": {"−1.5 to 0 eV": 0.49, "−0.3 to 0 eV": 0.29, "0 to 0.3 eV": 0.25, "0 to 1.5 eV": 0.3}, "shares_at_the_fermi_level_percent": {"Ge 4p": 49, "Ac 6d": 31, "Ac 5f": 6, "Ag 4d": 4, "Ge 4s": 2, "the rest": 7}, "states_at_the_fermi_level_per_eV_per_atom_of_its_element": {"Ac 6d": 0.41, "Ac 5f": 0.08, "Ag 4d": 0.056, "Ge 4s": 0.015, "Ge 4p": 0.33}}, "ground_state": {"method": "r²SCAN", "program": "our DFT code", "energy_above_hull_meV_per_atom": 0, "magnetic_order": "none"}, "notes_on_the_results": {"notes": ["Within 1.5 eV of the Fermi level the density of states, per eV and atom and averaged over about 0.1 eV, is highest (1.23) at the lower end of that range. Within 1.5 eV of the Fermi level it is lowest (0.16) at +0.50 eV."]}, "run_times": {"this_property": ["Our DFT code, r²SCAN single point with density of states (5 atoms, 9×9×9 k-mesh, 16×16×16 k-mesh for the density of states): 2.4 min on 4 vCPUs (Intel Xeon)."]}}